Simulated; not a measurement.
{"formula": "Y4Nb2In3C3", "space_group": "C2/c", "property": "relaxed structure and formation energy", "method": {"name": "r²SCAN", "program": "dft", "known_error": "On alloys and other crystals with few anions or none in our tests, it missed measured formation enthalpies by 0.05 eV per atom and volumes by 1.5% on average. Its competing phases and elements may have used any of our builds. Put on one zero, their energies agreed within 0.13 meV per atom in nine of ten, but about one magnetic run in fifty ended in another state."}, "notes": ["A learned potential took the relaxation's first steps, and DFT finished it. No distortion of lower symmetry was looked for, except any that an order of spins or orbitals brings, so the crystal may be unstable against one.", "The hull is built from a list of measured and predicted phases of these elements, in the same method. Most of those were relaxed by a learned potential and then loosely by DFT, which in a few left the potential's cell as it was.", "In our tests the cohesive energies of 22 transition metals missed by 0.4 eV per atom on average, and a compound carries its elements' errors in proportion.", "The states at the Fermi level are averaged over about 0.1 eV.", "A label such as Y1 counts that element's sites, in the structure's order.", "Our list of phases has no other structure of this formula, so none was compared."], "structure": {"cell": {"a": 10.422, "b": 6.048, "c": 15.54, "beta": 103.71}, "sites": [["Y", "8f", 0.1161, 0.0727, 0.0929], ["Y", "8f", 0.212, 0.09, 0.4071], ["Nb", "8f", 0.0642, 0.4115, 0.9302], ["In", "4e", 0, 0.8633, 0.25], ["In", "8f", 0.14, 0.443, 0.2463], ["C", "4c", 0.25, 0.25, 0], ["C", "8f", 0.0732, 0.2801, 0.4999]], "relaxed_in": "r²SCAN", "before_relaxation": {"source": "a calculated one from the Open Quantum Materials Database", "space_group": "C2/c", "cell": {"a": 10.43, "b": 6.057, "c": 15.639, "beta": 103.64}, "sites": [["Y", "8f", 0.1159, 0.0727, 0.0923], ["Y", "8f", 0.2122, 0.0893, 0.4077], ["Nb", "8f", 0.0641, 0.4118, 0.9303], ["In", "4e", 0, 0.8645, 0.25], ["In", "8f", 0.1419, 0.4391, 0.2465], ["C", "4c", 0.25, 0.25, 0], ["C", "8f", 0.0738, 0.2783, 0.5]]}}, "values": {"formation_energy_eV_per_atom": -0.59, "energy_above_hull_meV_per_atom": 66, "cohesive_energy_eV_per_atom": 5.54, "band_gap_eV": 0.0, "states_at_fermi_level_per_eV_per_atom": 0.39, "unenhanced_sommerfeld_coefficient_mJ_per_K2_per_mol_of_atoms": 0.91, "density_g_per_cm3": 6.43, "volume_Å3_per_atom": 19.83, "magnetic_order": "none", "dimensions_of_bonding": 3, "is_polar": false, "nearest_neighbours_Å": {"Nb–C": 2.14, "Y–C": 2.48, "In–In": 2.94}, "neighbours": {"Y1 and Y2": "3 C at 2.48 to 2.56 Å, 4 Nb at 3.19 to 3.62 Å, 3 In at 3.19 to 3.26 Å and 5 Y at 3.41 to 3.61 Å", "Nb": "3 C (1 at 2.14, 1 at 2.15 and 1 at 2.21 Å), 1 Nb at 3.00 Å, 3 In (1 at 3.17, 1 at 3.19 and 1 at 3.26 Å) and 8 Y at 3.19 to 3.62 Å", "In1 and In2": "2 In at 2.94 to 2.95 Å, 4 Y at 3.19 to 3.26 Å and 2 Nb at 3.17 to 3.26 Å", "C1": "2 Nb at 2.21 Å (180° apart) and 4 Y (2 at 2.48 and 2 at 2.49 Å) [CNb₂Y₄ octahedron, angles 85 to 95°]", "C2": "2 Nb at 2.14 and 2.15 Å (89° apart) and 4 Y (2 at 2.49, 1 at 2.55 and 1 at 2.56 Å) [CNb₂Y₄ octahedron, angles 84 to 102°]"}, "lowest_mixture_of_other_formulas": [{"formula": "Y3InC", "space_group": "Pm-3m", "share_of_atoms": 0.328, "formation_energy_eV_per_atom": -0.691, "structure_is_from": "the Materials Project"}, {"formula": "Nb6C5", "space_group": "C2/m", "share_of_atoms": 0.306, "formation_energy_eV_per_atom": -0.699, "structure_is_from": "the Materials Project"}, {"formula": "Y3In5", "space_group": "Pnma", "share_of_atoms": 0.295, "formation_energy_eV_per_atom": -0.621, "structure_is_from": "the Materials Project"}, {"formula": "Y4C7", "space_group": "P2_1/c", "share_of_atoms": 0.072, "formation_energy_eV_per_atom": -0.451, "structure_is_from": "the Materials Project"}], "energy_above_that_mixture_meV_per_atom": 66}, "notes_on_the_results": {"notes": ["Through its 3 C, each Y shares edges with 2 Y and 1 Nb, and corners with 5 Y (Y–C–Y 86 to 180°) and 4 Nb. Through its 3 C, Nb shares edges with 2 Y and 1 Nb, and corners with 8 Y and 1 Nb (Nb–C–Nb 180°). That count leaves out In.", "The formation energy is relative to hcp Y (ferromagnetic in r²SCAN, unlike the real metal; the moments lower that metal by about 40 meV per Y atom), bcc Nb, tetragonal In and graphite.", "No lower state came from starting with parallel or opposed spins."]}, "run_times": {"relaxation_and_ground_state": ["The learned potential PET-MAD, first guess at the structure, which DFT may not use (24 atoms): 11 s on 4 vCPUs (AMD EPYC).", "r²SCAN single point, 12 runs: from 6 s (24 atoms, 72 k-points, light settings) to 50 s (48 atoms, 36 k-points, spin-polarised, light settings) on 16 vCPUs, summing to 5.6 min.", "r²SCAN relaxation (24 atoms, 100 k-points, 5 steps): 57 s on 16 vCPUs (Intel Xeon).", "r²SCAN single point with band energies (24 atoms, 96 k-points, bands at 164 k-points): 62 s on 16 vCPUs (Intel Xeon).", "Together these used 2.0 vCPU-hours."]}}